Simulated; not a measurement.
{"formula": "SmPS", "space_group": "Pnma", "property": "lattice thermal conductivity", "of": {"temperature_K": 300}, "method": {"name": "the phonons' Boltzmann equation with three-phonon, four-phonon and isotope scattering, and wave-like tunnelling between branches, on forces from r²SCAN", "program": "Our DFT code, phono3py 4.13 and FourPhonon 1.3, with our own scripts for the force constants", "known_error": "In our test of r²SCAN near 300 K on 44 crystals that are bonded in three dimensions, it lay typically 13% above single crystals' measured values and 50% above polycrystals', and one in ten was off by a factor of 2."}, "notes": ["The crystal is taken as perfectly ordered, and any mixing of its elements on one kind of site, as in a solid solution, would usually lower the conductivity, and greatly if their masses differ widely.", "The conductivity is a mean over directions, for the perfect lattice as it is at 0 K, whether or not that survives to this temperature.", "The force constants were fitted to the forces in 58 randomly displaced supercells, with Born charges found by perturbation theory in our DFT code with r²SCAN.", "The strongest bonds set the cubic forces' share, which says little of a loosely held atom.", "The carriers' medians are weighted by the heat that each mode carries, and that of the free path needn't be the product of the other two. These medians follow whichever modes still carry the heat, so more scattering can raise them.", "The carriers' speed along a direction is only its part that way, and the figures that name no direction are of the mean.", "Branches are counted from the lowest at each wavevector.", "The phonons' mesh has 243 wavevectors, and a listed mode's share of the heat is that of all its equivalent wavevectors together. The modes nearest Γ also stand for the longer waves that the mesh misses, so their shares, and those of the lowest frequencies, depend on the mesh.", "Tunnelling between branches is in the conductivity, and is left out of the shares of the heat and of the medians.", "The 4f levels of Sm, which scatter phonons and hold heat in a real crystal, are left out.", "An element's sites are numbered in the order in which the structure lists them.", "Wavevectors q are in the reciprocal axes of the conventional cell.", "Our tests of these vibrations against measurement had no crystal with a partly filled 4f shell in the core.", "The remaining notes are on the crystal's structure and ground state.", "Sm is calculated as trivalent, with its 4f electrons held in the core, so their moment and levels are left out. Its PAW file is pslibrary's, regenerated with an added f projector that was set by agreement with VASP.", "Sm's empty 4f level may really lie below the conduction band, and narrow the gap."], "caution": "The crystal's structure or ground state is in some doubt; see the notes after the results.", "values": {"conductivity_W_per_m_K": 6.0, "conductivity_by_axis_W_per_m_K": {"a": 6.5, "b": 8.3, "c": 3.3}, "isotopically_pure_conductivity_W_per_m_K": 6.2, "conductivity_in_100_nm_grains_W_per_m_K": 4.0, "conductivity_by_axis_within_one_100_nm_grain_W_per_m_K": {"a": 4.4, "b": 5.8, "c": 1.9}, "frequency_below_which_heat_is_carried_in_100_nm_grains_cm-1": {"50%": 78, "90%": 172}, "percent_of_heat_by_the_lowest_three_branches_in_100_nm_grains": 36, "lattice_thermal_diffusivity_mm2_per_s": 3.4, "isochoric_heat_capacity_MJ_per_m3_K": 1.77, "heat_carriers": {"median_free_path_nm": 37, "median_speed_km_per_s": 2.6, "median_lifetime_ps": 14, "percent_of_heat_capacity_that_carries_half_the_heat": 1.8}, "heat_carriers_along_the_best_direction": {"median_speed_km_per_s": 1.9, "median_lifetime_ps": 12, "percent_of_heat_capacity_that_carries_half_the_heat": 1.6}, "heat_carriers_along_the_worst_direction": {"median_speed_km_per_s": 2.0, "median_lifetime_ps": 21, "percent_of_heat_capacity_that_carries_half_the_heat": 0.31}, "frequency_below_which_heat_is_carried_cm-1": {"50%": 64, "90%": 144}, "percent_of_heat_by_frequency_cm-1": {"0 to 25": 9, "25 to 50": 28, "50 to 75": 23, "75 to 100": 17, "100 to 125": 7, "125 to 150": 8, "150 to 175": 2, "175 to 200": 1, "200 to 225": 1, "over 225": 5}, "percent_of_heat_by_branch": {"1": 19, "2": 17, "3": 12, "4": 5, "5": 8, "6": 5, "7 to 72": 35}, "modes_that_carry_the_most_heat": [{"branch": 5, "at": "q = (1/9, 1/9, 1/3)", "equivalent_wavevectors": 8, "frequency_cm-1": 57, "speed_km_per_s": 4.5, "lifetime_ps": 21, "percent_of_heat": 2.7}, {"branch": 3, "at": "q = (1/9, 1/9, 0)", "equivalent_wavevectors": 4, "frequency_cm-1": 49, "speed_km_per_s": 4.9, "lifetime_ps": 28, "percent_of_heat": 2.5}, {"branch": 1, "at": "q = (1/9, 1/9, 1/3)", "equivalent_wavevectors": 8, "frequency_cm-1": 34, "speed_km_per_s": 2.9, "lifetime_ps": 37, "percent_of_heat": 2.0}, {"branch": 2, "at": "q = (1/9, 0, 0)", "equivalent_wavevectors": 2, "frequency_cm-1": 19, "speed_km_per_s": 2.8, "lifetime_ps": 110, "percent_of_heat": 1.9}, {"branch": 2, "at": "q = (0, 1/9, 1/3)", "equivalent_wavevectors": 4, "frequency_cm-1": 32, "speed_km_per_s": 3.3, "lifetime_ps": 47, "percent_of_heat": 1.9}, {"branch": 2, "at": "q = (0, 1/9, 0)", "equivalent_wavevectors": 2, "frequency_cm-1": 19, "speed_km_per_s": 2.8, "lifetime_ps": 100, "percent_of_heat": 1.9}, {"branch": 1, "at": "q = (1/9, 0, 1/3)", "equivalent_wavevectors": 4, "frequency_cm-1": 26, "speed_km_per_s": 2.7, "lifetime_ps": 53, "percent_of_heat": 1.5}, {"branch": 1, "at": "q = (1/9, 0, 0)", "equivalent_wavevectors": 2, "frequency_cm-1": 19, "speed_km_per_s": 2.7, "lifetime_ps": 93, "percent_of_heat": 1.5}], "heat_capacity_weighted_anharmonic_linewidth_percent_of_frequency": 0.9, "cubic_forces_at_classical_thermal_displacements_percent_of_harmonic": 17, "four_phonon_percent_of_heat_carrying_phonons_scattering": 4, "tunnelling_percent_of_conductivity": 3}, "structure": {"cell": {"a": 5.498, "b": 5.44, "c": 16.996}, "sites": [["Sm", "4c", 0.0151, 0.25, 0.1475], ["Sm", "4c", 0.4839, 0.25, 0.8623], ["P", "8d", 0.1988, 0.5424, 0.9972], ["S", "4c", 0.0112, 0.25, 0.3169], ["S", "4c", 0.4852, 0.25, 0.6892]], "relaxed_in": "r²SCAN", "starting_structure": "a calculated one from the Materials Project"}, "ground_state": {"method": "r²SCAN", "program": "our DFT code", "energy_above_hull_meV_per_atom": 0, "magnetic_order_without_4f_moments": "none"}, "notes_on_the_results": {"notes": ["The conductivity would be 5% higher without four-phonon scattering, and 1% lower in the relaxation-time approximation.", "Our own correction for the longest sound waves, which phono3py's mesh samples poorly, gives 11% of the conductivity.", "The grains' walls are taken to scatter every phonon. The conductivity in grains includes 0.17 W/(m K) of tunnelling, which was calculated again with the walls' scattering added to the modes' widths. The values by axis within one grain include tunnelling.", "By the fitted force constants, the lowest optical mode at Γ is 45 cm⁻¹, moving the atoms mostly along b, with 83% of its kinetic energy on Sm (42% on Sm2 and 41% on Sm1) and 17% on S; and the lowest mode of the waves that double the cell, at q = (0, 0, 1/2), is 26 cm⁻¹, moving the atoms mostly along a, with 73% of its kinetic energy on Sm (37% on Sm2 and 36% on Sm1), 15% on S and 12% on P. Under 40 cm⁻¹ the fit can be off by tens of cm⁻¹, and can hide a weak instability. A mode can be low because its atoms are heavy, so these shares needn't show which atom is held most loosely.", "A separate calculation of its harmonic spectrum, by frozen waves, found no imaginary mode at its own wavevectors.", "The remaining notes are on the crystal's structure and ground state.", "Learned potentials relaxed some other structures of this formula and put them higher, and DFT didn't calculate them, so one may still be lower.", "At its size, the gap in r²SCAN is typically 20 to 40% too narrow, by our tests, and can be under half the real one."]}, "run_times": {"this_property": ["Drawing of randomly displaced supercells: 2 s on 4 vCPUs (AMD EPYC).", "Our DFT code, r²SCAN single point, 62 runs: from 13 s (72 atoms, 6 k-points) to 58 s (120 atoms, 2×2×2 k-mesh) on 16 vCPUs, summing to 25 min.", "Our DFT code, r²SCAN DFPT permittivity and Born charges with their ground state (24 atoms, 100 k-points, 400-point k-mesh for the field's response in a reduced basis): 11 min on 16 vCPUs (AMD EPYC).", "phono3py and FourPhonon, phonon Boltzmann transport with three-phonon scattering and randomly sampled four-phonon processes, after a fit of force constants to given forces (24 atoms, 243 three-phonon q-points): 6.7 min on 16 vCPUs (AMD EPYC).", "Together these used 11 vCPU-hours."]}}